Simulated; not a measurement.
{"formula": "ZnAl2SeS3", "space_group": "P1", "property": "Pockels effect", "method": {"name": "r²SCAN perturbation theory for χ⁽²⁾, the Raman tensors, the Born charges and the vibrations at Γ, in a clamped cell at 0 K and at low optical frequency", "program": "The DFT code, with our own scripts for combining those by Veithen, Gonze and Ghosez's formula", "known_error": "In our tests on ten bulk crystals with gaps over 1.5 eV in r²SCAN, a main entry was typically 16% from the measured one and 0.6 to 1.3 times it, but three or four times off against films of AlN and GaN, and other entries were rougher."}, "notes": ["r is in Voigt's notation, with x along a, y along b and z normal to both. Symmetry gives the entries that aren't listed, and all change sign in the inverted crystal.", "Each largest value is over all polarisations of the light and directions of the field. The field's sense, which isn't given, is the one that makes r positive, and its parts' signs follow that.", "A field E changes the refractive index n by −n³rE/2.", "The electrons' and the ions' parts are given for the six largest entries only.", "The remaining notes are on the crystal's structure and ground state.", "The gap in r²SCAN is typically 20 to 30% too narrow, by our tests."], "values": {"largest_r_pm_per_V": 2.11, "largest_n3r_pm_per_V": 23.2, "largest_n3r_over_the_permittivity_along_the_field_pm_per_V": 2.98, "of_the_largest_r": {"light_polarised": "at θ = 52° from z and φ = 46° from x", "field": "at θ = 54° from z and φ = 49° from x", "electrons_part_pm_per_V": 1.76, "ions_part_pm_per_V": 0.35, "clamped_permittivity_along_the_field": 7.79, "vibrations_that_give_most": [{"frequency_cm-1": 192, "part_pm_per_V": 0.57, "kinetic_energy": "64% on S and 25% on Al"}, {"frequency_cm-1": 221, "part_pm_per_V": -0.36, "kinetic_energy": "69% on S and 15% on Se"}, {"frequency_cm-1": 102, "part_pm_per_V": 0.22, "kinetic_energy": "39% on Zn, 36% on Se and 18% on S"}]}, "r_pm_per_V": {"r41": 1.66, "r52": 1.64, "r63": 1.5, "r51": -0.27, "r53": 0.27, "r11": 0.25, "r31": 0.2, "r42": 0.15, "r13": -0.13, "r43": 0.12, "r33": 0.11, "r23": 0.08, "r32": 0.08, "r22": 0.08, "r62": 0.06, "r61": 0.02, "r12": -0.01, "r21": -0.01}, "electrons_parts_pm_per_V": {"r41": 1.35, "r52": 1.36, "r63": 1.35, "r51": -0.19, "r53": 0.2, "r11": 0.15}, "ions_parts_pm_per_V": {"r41": 0.31, "r52": 0.28, "r63": 0.15, "r51": -0.08, "r53": 0.06, "r11": 0.11}, "refractive_indices_for_light_polarised": {"at θ = 72° from z and φ = −135° from x": 2.219, "at θ = 23° from z and φ = 2° from x": 2.226, "at θ = 75° from z and φ = 130° from x": 2.235}}, "structure": {"cell": {"a": 5.372, "b": 5.39, "c": 6.426, "alpha": 113.88, "beta": 114.01, "gamma": 90.69}, "sites": [["Zn", "1a", 0, 0, 0], ["Al", "1a", 0.5086, 0.491, 0.0001], ["Al", "1a", 0.7641, 0.2562, 0.5094], ["Se", "1a", 0.3849, 0.8654, 0.2738], ["S", "1a", 0.1333, 0.1308, 0.7469], ["S", "1a", 0.6261, 0.6108, 0.747], ["S", "1a", 0.875, 0.3784, 0.2555]], "relaxed_in": "r²SCAN", "starting_structure": "a calculated one from the Open Quantum Materials Database"}, "ground_state": {"method": "r²SCAN", "program": "dft", "energy_above_hull_meV_per_atom": 8, "magnetic_order": "none"}, "notes_on_the_results": {"notes": ["The electrons' response keeps r²SCAN's own gap, which is about 3.4 eV on its k-mesh, though a mesh can miss the band edges. The cell is clamped, as above its acoustic resonances, so the part that a piezoelectric strain adds is left out.", "The product n³r is largest for about the same light and field as r.", "The ratio of n³r to the clamped permittivity along the field is largest for about the same light and field as r."]}, "run_times": {"this_property": ["r²SCAN DFPT Raman tensors and χ⁽²⁾ with their ground state (7 atoms, 3×3×3 k-mesh, 294-point k-mesh for the density and further k-points of its own for the field's response): 50 s on 16 vCPUs (AMD EPYC).", "r²SCAN DFPT Γ-point phonons, permittivity and Born charges with their ground state (7 atoms, 72 k-points, further k-points of its own for the field's response): 20 s on 16 vCPUs (AMD EPYC).", "Together these used 19 vCPU-minutes."]}}